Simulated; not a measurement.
{"material": "amorphous SiO₂/largely crystalline HfO₂ with an oxide layer of 50% Ba and 50% Li", "family": "dipole layers between amorphous silica and largely crystalline hafnia", "design": {"dopant": "Li", "codopant": "Ba", "share": 50}, "added_cations_1e14_per_cm2": {"Ba": 3.63, "Li": 3.63}, "method": "Learned potentials made this structure. NEP89 quenched the two films, and PET-MAD relaxed them, and then, with every mass set to 25 u, melted the middle of the stack at 5000 K, held it at 3200 K for 4.5 ps, cooled it to 1400 K in 9 ps and then to 100 K, and relaxed it. r²SCAN at 500 eV (PAW, Γ point, dipole correction) then relaxed it for up to 12 steps, towards 0.12 eV/Å. Atoms tagged 0 stayed where the potentials put them, and those tagged 2 moved as one body. The undoped stacks' and crystalline oxides' values were calculated beforehand in the DFT code, with the same PAW files. A threshold shift is the vacuum step of a blank, which is the same stack with a layer of HfO₂, less this stack's.", "check_against_measurements": "This method missed its check: for six elements, differences between mean shifts were 0.32 V off, where 0.25 was allowed and predicting no change gives 0.44. That supports a large change's direction, and not its size. The other quantities are unchecked. No measured shift was compared for Ba. No measured shift was compared for Li.", "limits": "There is no silicon channel, gate metal or fixed charge, and the layer was put at the interface by hand. The potentials have no explicit long-range electrostatics. PET-MAD's energies favour large dipoles more than r²SCAN's do, so it probably exaggerates differences between layers. The slab's free faces can set its gap. The melt's height is fixed by an assumed volume for each oxide, which the added thickness mostly repeats.", "note": "This is one small glass. Its step scatters from glass to glass by 0.6 to 1.2 V, depending on the layer, so only the mean of many is a prediction. A state's shares are as the DFT code divides it among the atoms, and another division would give other shares.", "zero_of_the_shifts": "The blank only adds HfO₂ to HfO₂, which should shift nothing, yet its vacuum step lies 0.26 ± 0.05 V from that of the stack with no layer, for an unknown cause. So the zero of these shifts is unsure by about that much, and those from the blank were mostly more negative than the measured ones.", "threshold_shift_of_all_cells_V": {"mean": -1.158, "standard_error": 0.077, "cells": 126, "mean_from_the_stack_with_no_layer": -0.893}, "r2SCAN": {"vacuum_step_hafnia_less_silica_eV": -0.329, "slab_gap_eV": 3.872, "highest_filled_state_shares": {"O": 0.94, "Si": 0.01, "Hf": 0.01, "Li": 0.01, "Ba": 0.03}, "lowest_empty_state_shares": {"O": 0.63, "Si": 0.31, "Hf": 0.0, "Li": 0.01, "Ba": 0.05}, "threshold_shift_V": -1.297, "largest_force_left_eV_per_angstrom": 0.043, "dopants": {"Ba": {"effective_coordination_number": 5.31, "oxygen_bond_angstrom": 2.718, "share_of_its_oxygens_on_Si": 0.85, "share_of_its_oxygens_on_Hf": 0.4}, "Li": {"effective_coordination_number": 2.78, "oxygen_bond_angstrom": 1.891, "share_of_its_oxygens_on_Si": 0.5, "share_of_its_oxygens_on_Hf": 0.67}}, "Si_O_Si_bridges": 40, "oxygens_on_one_Si": 15, "O_O_bonds": 0}, "structure_from_the_learned_potentials": {"cell_angstrom": [10.5, 10.5, 29.0], "elements": "O Si O O O O O O O O O O O Si Si Si O O Si Si O O O O Si Si O Si Si O Si O Si O O O O Si O Si Si O O O Si O O O O O Si O O O O O O O Si O Si O Si O O Si Si Si Si O O O O Hf O O O Hf O O O Hf O O Hf O O Hf Hf O O Hf O O O O Hf O O O O Hf Hf O Hf O Hf Hf O Hf O O O Hf O O Hf O O Hf O O O Hf Hf O Hf O O O O Hf Hf O O Hf O O O O O Hf O O Li Ba Ba O Li O Li O Ba Li O Ba O O", "tags": "10011000111011110011001000001110011011000111110101101001111000011100110012112122211122112221111112212122222121121222112122112111221221122111222111111111111111", "positions_angstrom": [[8.032, 10.228, 11.958], [8.002, 7.991, 6.257], [7.133, 3.147, 7.628], [8.135, 6.296, 9.545], [2.417, 6.007, 11.182], [8.863, 3.274, 5.72], [6.727, 7.056, 5.87], [1.797, 2.548, 8.707], [9.414, 8.373, 13.256], [4.544, 4.975, 15.173], [4.4, 2.903, 13.629], [3.029, 1.208, 6.793], [1.521, 8.106, 9.795], [6.348, 10.146, 11.977], [0.568, 3.354, 14.715], [3.618, 3.693, 14.855], [7.755, 9.486, 5.595], [6.931, 1.698, 5.371], [5.704, 5.638, 14.161], [9.237, 8.127, 14.931], [6.109, 5.636, 8.003], [7.339, 0.576, 7.731], [0.178, 2.18, 10.815], [2.779, 5.827, 8.608], [5.842, 5.8, 6.416], [6.678, 1.872, 8.498], [9.803, 2.257, 8.176], [6.895, 0.259, 6.172], [4.243, 9.336, 9.899], [3.654, 2.724, 16.141], [8.472, 5.002, 15.141], [10.271, 7.116, 8.388], [10.006, 3.238, 6.857], [2.927, 10.023, 10.633], [4.969, 5.662, 12.738], [5.298, 10.439, 6.175], [5.948, 7.086, 14.777], [4.566, 1.251, 13.471], [10.113, 4.796, 7.303], [2.876, 5.554, 7.009], [8.895, 7.682, 9.046], [7.153, 1.959, 9.983], [3.116, 0.725, 13.087], [5.805, 9.137, 13.086], [9.33, 9.198, 11.872], [0.384, 9.781, 11.629], [8.03, 8.326, 7.841], [6.354, 4.503, 10.479], [1.516, 6.285, 6.424], [7.935, 8.96, 15.44], [1.362, 9.648, 10.275], [4.183, 9.732, 8.34], [5.791, 1.158, 12.337], [0.881, 2.665, 6.208], [4.234, 6.1, 6.285], [9.077, 8.461, 10.428], [2.081, 4.058, 14.352], [5.669, 9.734, 10.541], [2.622, 6.877, 9.887], [3.01, 3.944, 6.815], [10.464, 6.344, 6.964], [6.355, 4.455, 5.6], [4.367, 0.51, 7.378], [0.445, 1.954, 13.962], [0.737, 0.162, 9.178], [6.864, 5.393, 9.356], [2.219, 2.569, 7.127], [7.271, 3.165, 6.015], [0.433, 1.803, 9.302], [4.056, 7.719, 10.008], [9.401, 7.14, 5.958], [5.075, 1.674, 8.281], [7.339, 10.047, 19.613], [9.136, 10.135, 23.201], [9.138, 10.018, 17.798], [3.845, 6.867, 19.872], [5.636, 8.671, 21.808], [9.116, 6.204, 19.533], [2.136, 0.894, 21.621], [2.137, 3.419, 21.81], [7.387, 0.928, 23.577], [7.418, 8.686, 18.092], [5.76, 1.999, 17.94], [7.156, 4.82, 14.146], [7.386, 7.552, 22.098], [3.885, 6.179, 23.569], [4.035, 10.028, 19.504], [5.711, 9.034, 15.209], [2.137, 10.136, 23.203], [3.888, 8.987, 23.629], [9.134, 0.888, 21.618], [5.638, 0.653, 19.545], [7.376, 2.108, 19.97], [8.043, 4.35, 16.562], [1.737, 7.136, 17.768], [7.382, 7.418, 19.975], [7.321, 3.38, 18.235], [3.887, 0.929, 23.573], [2.137, 8.669, 21.81], [5.914, 7.366, 17.839], [5.637, 6.145, 21.616], [1.981, 6.133, 19.396], [3.886, 2.304, 22.102], [9.136, 3.414, 21.813], [5.637, 4.888, 23.198], [7.383, 3.738, 23.628], [3.885, 7.555, 22.099], [0.58, 3.166, 18.281], [7.385, 8.986, 23.624], [5.716, 6.2, 19.38], [3.988, 2.105, 19.951], [0.388, 3.736, 23.628], [5.339, 4.482, 18.386], [5.637, 10.137, 23.201], [9.138, 8.666, 21.81], [0.384, 6.177, 23.578], [9.154, 0.742, 19.478], [9.123, 2.306, 18.089], [9.14, 6.138, 21.617], [2.196, 0.374, 19.468], [2.131, 6.143, 21.619], [3.887, 3.738, 23.627], [0.071, 4.89, 19.168], [0.325, 8.635, 17.968], [0.386, 7.549, 22.103], [8.986, 6.536, 15.153], [3.897, 3.079, 18.154], [2.438, 4.356, 18.579], [0.387, 8.985, 23.629], [7.386, 6.18, 23.569], [0.591, 3.25, 16.317], [2.136, 4.887, 23.201], [7.385, 2.301, 22.103], [0.358, 7.365, 19.967], [2.156, 1.812, 18.068], [0.387, 2.3, 22.102], [5.636, 3.421, 21.807], [7.575, 4.908, 19.449], [6.199, 9.957, 17.072], [0.371, 2.026, 19.984], [5.639, 0.895, 21.62], [9.137, 4.886, 23.201], [0.384, 0.926, 23.573], [9.062, 7.393, 17.932], [1.24, 1.327, 12.41], [8.322, 2.751, 11.936], [3.905, 3.914, 11.16], [0.03, 8.699, 15.749], [8.557, 0.062, 16.174], [0.333, 9.984, 19.643], [3.297, 8.296, 17.277], [5.202, 0.604, 14.803], [3.316, 7.546, 13.214], [5.456, 1.052, 16.466], [1.996, 9.72, 17.768], [2.042, 0.335, 15.51], [3.796, 8.762, 15.475], [9.7, 4.218, 14.342]]}, "structure_after_r2SCAN": {"cell_angstrom": [10.5, 10.5, 29.0], "elements": "O Si O O O O O O O O O O O Si Si Si O O Si Si O O O O Si Si O Si Si O Si O Si O O O O Si O Si Si O O O Si O O O O O Si O O O O O O O Si O Si O Si O O Si Si Si Si O O O O Hf O O O Hf O O O Hf O O Hf O O Hf Hf O O Hf O O O O Hf O O O O Hf Hf O Hf O Hf Hf O Hf O O O Hf O O Hf O O Hf O O O Hf Hf O Hf O O O O Hf Hf O O Hf O O O O O Hf O O Li Ba Ba O Li O Li O Ba Li O Ba O O", "tags": "10011000111011110011001000001110011011000111110101101001111000011100110012112122211122112221111112212122222121121222112122112111221221122111222111111111111111", "positions_angstrom": [[7.996, 10.27, 11.916], [8.002, 7.991, 6.257], [7.133, 3.147, 7.628], [8.122, 6.308, 9.551], [2.316, 6.029, 11.159], [8.863, 3.274, 5.72], [6.727, 7.056, 5.87], [1.797, 2.548, 8.707], [9.38, 8.417, 13.202], [4.414, 4.979, 15.024], [4.289, 2.903, 13.493], [3.029, 1.208, 6.793], [1.513, 8.139, 9.747], [6.313, 10.163, 11.922], [0.432, 3.379, 14.586], [3.496, 3.69, 14.711], [7.755, 9.486, 5.595], [6.931, 1.698, 5.371], [5.589, 5.671, 14.043], [9.136, 8.186, 14.862], [6.109, 5.636, 8.003], [7.339, 0.576, 7.731], [0.169, 2.189, 10.799], [2.779, 5.827, 8.608], [5.842, 5.8, 6.416], [6.678, 1.872, 8.498], [9.803, 2.257, 8.176], [6.895, 0.259, 6.172], [4.236, 9.318, 9.891], [3.526, 2.733, 16.001], [8.358, 5.066, 15.022], [10.271, 7.116, 8.388], [10.006, 3.238, 6.857], [2.93, 10.029, 10.617], [4.871, 5.701, 12.615], [5.298, 10.439, 6.175], [5.781, 7.112, 14.69], [4.476, 1.251, 13.372], [10.113, 4.796, 7.303], [2.876, 5.554, 7.009], [8.895, 7.682, 9.046], [7.163, 1.954, 9.973], [3.017, 0.709, 13.046], [5.762, 9.158, 13.028], [9.302, 9.251, 11.831], [0.364, 9.815, 11.586], [8.03, 8.326, 7.841], [6.338, 4.495, 10.475], [1.516, 6.285, 6.424], [7.825, 9.02, 15.33], [1.364, 9.669, 10.253], [4.183, 9.732, 8.34], [5.687, 1.158, 12.223], [0.881, 2.665, 6.208], [4.234, 6.1, 6.285], [9.065, 8.494, 10.4], [1.956, 4.034, 14.199], [5.684, 9.698, 10.482], [2.584, 6.892, 9.876], [3.01, 3.944, 6.815], [10.464, 6.344, 6.964], [6.355, 4.455, 5.6], [4.367, 0.51, 7.378], [0.246, 1.983, 13.833], [0.748, 0.176, 9.145], [6.847, 5.408, 9.372], [2.219, 2.569, 7.127], [7.271, 3.165, 6.015], [0.43, 1.805, 9.294], [4.029, 7.705, 10.001], [9.401, 7.14, 5.958], [5.075, 1.674, 8.281], [7.204, 10.158, 19.526], [8.996, 10.247, 23.076], [9.006, 10.1, 17.702], [3.705, 6.951, 19.727], [5.496, 8.783, 21.683], [8.978, 6.281, 19.42], [1.996, 1.006, 21.496], [1.997, 3.531, 21.685], [7.247, 1.04, 23.452], [7.302, 8.773, 18.028], [5.625, 2.089, 17.809], [7.05, 4.872, 14.021], [7.245, 7.664, 21.973], [3.745, 6.291, 23.444], [3.901, 10.139, 19.417], [5.608, 9.074, 15.15], [1.997, 10.248, 23.078], [3.747, 9.099, 23.504], [8.994, 1.0, 21.494], [5.5, 0.759, 19.43], [7.231, 2.224, 19.846], [7.926, 4.415, 16.436], [1.6, 7.197, 17.642], [7.243, 7.519, 19.851], [7.172, 3.468, 18.116], [3.747, 1.041, 23.448], [1.997, 8.781, 21.686], [5.806, 7.449, 17.699], [5.497, 6.257, 21.491], [1.844, 6.205, 19.266], [3.746, 2.416, 21.977], [8.996, 3.526, 21.688], [5.496, 5.0, 23.073], [7.243, 3.85, 23.503], [3.745, 7.667, 21.975], [0.447, 3.252, 18.155], [7.245, 9.098, 23.5], [5.572, 6.293, 19.239], [3.855, 2.22, 19.82], [0.248, 3.848, 23.503], [5.185, 4.574, 18.257], [5.497, 10.249, 23.076], [8.998, 8.778, 21.685], [0.244, 6.289, 23.453], [9.014, 0.845, 19.365], [8.984, 2.399, 17.978], [9.0, 6.25, 21.492], [2.054, 0.475, 19.372], [1.991, 6.255, 21.494], [3.747, 3.85, 23.503], [-0.07, 4.982, 19.026], [0.196, 8.707, 17.911], [0.246, 7.661, 21.978], [8.873, 6.597, 15.049], [3.758, 3.159, 18.014], [2.295, 4.432, 18.433], [0.247, 9.097, 23.504], [7.246, 6.292, 23.444], [0.463, 3.27, 16.181], [1.996, 4.999, 23.076], [7.245, 2.413, 21.978], [0.224, 7.462, 19.833], [2.016, 1.883, 17.947], [0.247, 2.412, 21.977], [5.496, 3.533, 21.682], [7.428, 5.011, 19.305], [6.087, 10.033, 16.985], [0.241, 2.13, 19.859], [5.499, 1.007, 21.496], [8.996, 4.998, 23.077], [0.244, 1.038, 23.448], [8.928, 7.472, 17.827], [1.167, 1.349, 12.353], [8.317, 2.786, 11.943], [3.835, 3.95, 11.064], [-0.086, 8.76, 15.687], [8.412, 0.127, 16.079], [0.188, 10.087, 19.556], [3.157, 8.364, 17.203], [5.168, 0.642, 14.69], [3.194, 7.551, 13.217], [5.369, 1.123, 16.348], [1.871, 9.777, 17.702], [1.895, 0.388, 15.448], [3.685, 8.847, 15.405], [9.593, 4.29, 14.216]]}, "run_times": ["melt and quench of 2 cells with the learned potential PET-MAD, 64 runs (158 atoms): 1,966 to 4,964 s each on 4 vCPUs (AMD EPYC, Intel Xeon).", "r²SCAN relaxation, 126 runs (158 atoms): 101 to 1,729 s each on 16 vCPUs (AMD EPYC, Intel Xeon).", "HSE06 single point, 4 runs (158 atoms): 410 to 620 s each on 16 vCPUs (AMD EPYC)."]}